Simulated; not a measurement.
{"material": "amorphous Si₅₇Sr₂₂Zr₁₅Al₆ oxide", "nominal_atomic_percent": {"Al": 2.18, "O": 63.64, "Si": 20.73, "Sr": 8.0, "Zr": 5.45}, "how_its_cells_were_made": "The learned potential PET-MAD-S 1.6 cooled 6 melts of about 100 atoms (starting temperature 4000 to 4200 K) at 89 to 92 K/ps, with its pressure corrected to DFT's, to 45% of their starting temperature, and then to 300 K in a few ps. VASP, in r²SCAN+rVV10 without spin, then relaxed each glass's atoms and volume at 0 K. Springs kept the hot anions from pairing. So fast a quench leaves more disorder than a real glass has, and the composition may really crystallise or unmix.", "cell": "Number 6 of 6. One cell's values scatter about the glass's.", "atoms_in_the_cell": {"Al": 2, "O": 63, "Si": 21, "Sr": 8, "Zr": 5}, "structure": {"method": "A learned potential's quench, last relaxed in r²SCAN+rVV10 by our DFT code.", "cubic_cell_side_angstrom": 11.139, "positions_angstrom": {"Al": [[5.3, 9.87, 4.76], [1.83, 1.8, 1.75]], "O": [[7.73, 9.62, 10.26], [0.62, 6.99, 7.49], [10.34, 2.79, 5.24], [1.92, 0.31, 8.3], [6.15, 2.19, 4.15], [1.25, 2.74, 7.15], [8.88, 4.47, 8.56], [8.0, 6.63, 10.61], [8.06, 6.3, 2.02], [3.21, 1.11, 0.9], [6.71, 6.25, 8.42], [3.64, 3.14, 7.27], [8.34, 8.13, 3.93], [3.05, 2.35, 4.89], [9.83, 0.09, 10.55], [5.36, 5.79, 2.15], [4.58, 6.25, 10.33], [6.28, 9.62, 3.26], [8.48, 9.6, 6.22], [4.24, 1.19, 9.44], [1.78, 7.32, 5.14], [7.27, 4.48, 6.54], [9.08, 5.02, 4.55], [1.87, 0.72, 3.11], [2.13, 3.48, 2.2], [5.13, 8.44, 5.81], [0.88, 5.16, 0.65], [7.5, 1.85, 10.29], [6.32, 3.71, 8.93], [8.01, 0.94, 7.19], [0.33, 1.42, 0.95], [6.16, 10.92, 5.93], [5.25, 2.61, 0.24], [0.4, 1.89, 9.58], [1.06, 8.6, 1.19], [1.72, 8.17, 9.69], [9.51, 4.75, 0.45], [8.51, 2.81, 3.24], [8.4, 6.88, 6.25], [3.67, 10.01, 7.12], [1.85, 0.22, 5.68], [1.96, 4.7, 5.64], [7.34, 0.9, 2.08], [7.02, 4.28, 0.38], [6.21, 8.24, 0.94], [2.81, 3.37, 10.4], [1.88, 5.67, 9.15], [1.19, 10.54, 10.63], [4.37, 7.98, 3.09], [8.94, 9.58, 1.33], [10.49, 8.13, 5.3], [0.95, 5.73, 3.31], [3.97, 10.91, 4.18], [2.93, 6.48, 1.39], [10.7, 3.76, 2.7], [10.38, 8.66, 10.39], [3.3, 7.45, 7.62], [3.48, 5.62, 3.84], [6.58, 5.99, 4.49], [8.27, 0.52, 4.54], [5.43, 8.73, 8.57], [1.11, 9.32, 6.88], [5.33, 10.99, 0.28]], "Si": [[0.84, 8.96, 10.8], [8.84, 8.22, 5.45], [2.15, 10.55, 7.04], [7.81, 5.58, 5.42], [4.46, 8.58, 7.26], [7.36, 4.82, 8.2], [2.42, 3.24, 6.18], [3.99, 6.53, 2.55], [4.47, 1.19, 11.04], [9.21, 9.73, 10.88], [0.21, 0.7, 10.64], [2.04, 5.84, 4.52], [8.12, 5.5, 0.61], [7.79, 11.06, 5.97], [6.55, 3.11, 10.46], [7.5, 1.56, 3.55], [0.88, 4.55, 2.13], [1.97, 7.11, 8.46], [0.69, 7.95, 6.17], [9.73, 3.59, 4.05], [2.72, 0.77, 4.46]], "Sr": [[3.17, 9.78, 1.91], [6.44, 11.05, 8.9], [4.83, 3.52, 2.69], [10.25, 7.56, 2.46], [9.98, 2.42, 7.53], [10.39, 5.89, 9.72], [5.8, 2.42, 6.5], [9.18, 2.41, 0.89]], "Zr": [[6.57, 7.37, 2.95], [6.15, 7.38, 10.02], [2.86, 5.28, 10.85], [6.88, 10.13, 1.37], [2.42, 2.2, 8.82]]}}, "density": {"method": "The volume that VASP's r²SCAN+rVV10 gave after the learned potential's quench.", "known_error": "It was 4% from the measured density (root mean square) in 45 oxide glasses and dense films.", "g_per_cm3": 3.37}, "thermal_conductivity": {"method": "Calculated by the harmonic theory of Allen and Feldman, in r²SCAN+rVV10 without spin, by our plane-wave PAW DFT code. That relaxed the cell's atoms again at its volume, to 0.003 eV/Å, and found its force constants by perturbation theory, at 500 eV and Γ. They were interpolated to 4×4×4 wavevectors, with the long-ranged forces of the Born charges. A mode's diffusivity sums its couplings to the others by the heat flux, and we gave that sum's delta function a Gaussian's standard deviation of 1.3 meV, which is four spacings of the lower half of the modes. The modes have Bose–Einstein statistics, and the structure is frozen at every temperature. Anharmonicity, the long free paths of sound waves, any electrons' heat and a film's interfaces are left out.", "known_error": "It usually reads low, and it failed its check on films. For about 55 bulk oxide glasses at room temperature, it gave a median 0.8 of the measured value, and 0.65 to 1.1 for eight in ten. About a quarter of those were measured as diffusivities, which we multiplied by our own heat capacities. For 19 oxide and nitride films the median was 0.8 too, but that range was 0.5 to 1.6, and it predicted the changes between one laboratory's films no better than assuming none. In–Zn and In–Ga–Zn oxides read 0.45 to 0.75, and no oxide of Hf or Zr could be checked. Other temperatures are nearly unchecked, and the cold values can be much lower still, as Si₃N₄'s was at 100 K.", "at_300_k_w_per_m_k": 0.744, "along_x_y_and_z_at_300_k_w_per_m_k": [0.761, 0.724, 0.745], "by_temperature_w_per_m_k": {"100 K": 0.399, "150 K": 0.534, "200 K": 0.627, "250 K": 0.694, "300 K": 0.744, "400 K": 0.811, "500 K": 0.852, "600 K": 0.879}}, "dielectric_response": {"method": "Perturbation theory in r²SCAN+rVV10 by our DFT code, on a shifted 2×2×2 mesh, with the ions' part from the harmonic modes at Γ. One soft mode can dominate that part in a cell.", "known_error": "These weren't themselves checked against measurements. In 356 oxide cells both constants were a median 2% above those of a method in VASP, whose static constant erred by about 25% against measured oxides. That one was 1.6 to 1.8 times too high for five of nine films with much La or Zr, and only 0.4 to 0.6 of the four highest measured constants, those of Nb₂O₅, SrTa₂O₆, LaLuO₃ and a bismuth borate.", "electronic_dielectric_constant": 2.76, "static_dielectric_constant": 8.36, "mean_born_charges_e": {"Al": 2.83, "O": -1.84, "Si": 3.2, "Sr": 2.48, "Zr": 4.62}}, "run_times": ["r²SCAN+rVV10 relaxation, perturbation theory with a field and Allen–Feldman sums in our DFT code (99 atoms): 440 s on 16 vCPUs (AMD EPYC)."]}